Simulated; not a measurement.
{"formula": "Ni2MnSe3", "space_group": "P2_1/m", "property": "one free layer's structure and bands, and the energy to peel it off the crystal", "method": {"name": "r²SCAN+rVV10", "program": "dft", "known_error": "Layers with moments or a Hubbard U are all but untested against measurement, and in our tests of r²SCAN+rVV10 on others its exfoliation energies lay within the wide scatter of measurements for three crystals and 35% under the one measurement for a fourth, and of gapless layers only graphene has been compared, whose work function it put 0.3 eV too low."}, "notes": ["The layer's values leave out spin–orbit coupling.", "The free layer keeps the order of spins that it has within the crystal, though the crystal as a whole is antiferromagnetic, and no other was tried.", "r²SCAN can give a metal moments that the real one lacks, so the layer's may be false, and so may the bands that it has with them.", "The shortest contact between the crystal's layers is Se–Se.", "The layer was relaxed with about 14 Å of vacuum between its images, keeping its symmetry, and wasn't tested for distortions or unstable vibrations. Its cell is converged to about 0.3% by its stress, with any steps made between relaxations in fixed cells.", "The space group and the ground state are the bulk crystal's, as are the sizes of the errors in the later notes, though their warnings about the method hold for the layer too.", "The remaining notes are on the crystal's structure and ground state.", "Without a U, r²SCAN+rVV10 can turn an insulating sulfide or selenide with moments into a metal, as r²SCAN did GaV₄S₈ in our tests, though most such metals had no gap in HSE06 either.", "r²SCAN+rVV10 can give a metal moments that are too large, or that the real one lacks, and can choose the wrong order."], "structure": {"free_layer": {"layer_group_in_its_standard_setting": "p2_1/m11", "cell": {"a": 3.591, "b": 10.586, "gamma": 90.0}, "columns": ["element", "x", "y", "height_Å", "moment_within_its_sphere_μB"], "atoms": [["Ni", 0.75, 0.9611, -0.778, 0.8], ["Ni", 0.75, 0.5871, -0.043, 0.88], ["Ni", 0.25, 0.4129, 0.043, 0.88], ["Ni", 0.25, 0.0389, 0.778, 0.8], ["Mn", 0.75, 0.2072, -0.171, -3.66], ["Mn", 0.25, 0.7928, 0.171, -3.66], ["Se", 0.25, 0.0819, -1.642, 0.14], ["Se", 0.75, 0.7546, -1.572, 0.15], ["Se", 0.75, 0.4044, -1.448, 0.15], ["Se", 0.25, 0.5956, 1.448, 0.15], ["Se", 0.25, 0.2454, 1.572, 0.15], ["Se", 0.75, 0.9181, 1.642, 0.14]], "relaxed_in": "r²SCAN+rVV10"}, "bulk_crystal": {"cell": {"a": 6.741, "b": 3.603, "c": 9.504, "beta": 101.11}, "sites": [["Ni", "2e", 0.0547, 0.25, 0.4223], ["Ni", "2e", 0.5964, 0.25, 0.0855], ["Mn", "2e", 0.2207, 0.25, 0.7012], ["Se", "2e", 0.5717, 0.25, 0.8338], ["Se", "2e", 0.7273, 0.25, 0.4986], ["Se", "2e", 0.9457, 0.25, 0.1735]], "relaxed_in": "r²SCAN+rVV10", "starting_structure": "a calculated one from the Open Quantum Materials Database"}}, "values": {"exfoliation_energy_meV_per_Å2": 24.1, "exfoliation_energy_meV_per_atom": 76, "layer_band_gap_eV": 0.0, "layer_states_at_fermi_level_per_eV_per_atom": 0.58, "layer_work_function_eV": 5.11, "layer_magnetic_order": "ferrimagnetic", "layer_net_moment_μB_per_formula_unit": 1.43, "layer_thickness_between_outermost_nuclei_Å": 3.28, "layer_strain_when_freed_percent": {"least": -0.3, "greatest": 0.5}, "layer_spacing_in_the_crystal_Å": 5.96, "shortest_contact_between_layers_Å": 3.54}, "ground_state": {"method": "r²SCAN+rVV10", "program": "dft", "energy_above_hull_meV_per_atom": 110, "magnetic_order": "antiferromagnetic"}, "run_times": {"this_property": ["r²SCAN+rVV10 single point, 12 runs (spin-polarised): from 20 s (12 atoms, 96 k-points, cell with vacuum) to 8.1 min (24 atoms, 540 k-points) on 16 vCPUs, summing to 54 min.", "r²SCAN+rVV10 relaxation in a fixed cell, 5 runs (12 atoms, 90 k-points, spin-polarised, cell with vacuum): from 33 s (5 steps) to 47 s (7 steps) on 16 vCPUs (AMD EPYC), summing to 3.4 min.", "r²SCAN+rVV10 single point with band energies (12 atoms, 96 k-points, bands at 132 k-points, spin-polarised, cell with vacuum): 51 s on 16 vCPUs (AMD EPYC).", "Together these used 15 vCPU-hours."]}}